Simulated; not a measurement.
{"formula": "NbRh3", "space_group": "Pm-3m", "property": "relaxed structure and ground state", "method": {"name": "OFR2", "program": "VASP 6.6.1", "in_general": "The crystal is relaxed with density functional theory in VASP, a plane-wave PAW code, using OFR2, a meta-GGA functional that takes the density's Laplacian in place of the orbitals' kinetic energy, with spin. DFT starts from a learned potential's guess (PET-MAD or PET-OMat) where that lies near the starting structure, and from the starting structure too where the guess goes far. A few collinear magnetic orders are tried wherever a moment survives, and the relaxation keeps the starting symmetry unless such an order lowers it. All this is at 0 K, for perfectly ordered crystals, without zero-point energy, spin–orbit coupling, a Hubbard U or long-range dispersion forces. VASP gives the energies, forces and stresses, and our own optimiser moves the atoms and the cell, with the stress corrected for the finite cutoff. In our tests 14 of 17 magnets with up to four atoms gave a result, for 4 to 38 core-hours each, and most larger ones hadn't after three hours on 16 CPUs. Its stress missed its energy's slope by enough to move the volumes of elemental H, Mn and Fe by 4 to 5%, and its forces on Zr were noisy by up to 0.08 eV/Å. Two elements that it doesn't take here converged in it to energies that seem too low by over 0.1 eV per atom, and a compound could do the same.", "caveats": ["In our tests this functional took one or more elements, which it isn't run on, to energies that seem too low by over 0.1 eV per atom. A compound could do the same."]}, "values": {"volume_Å3_per_atom": 14.31, "density_g_per_cm3": 11.65, "formation_energy_eV_per_atom": -0.55, "band_gap_eV": 0.0, "magnetic_order": "none"}, "structure": {"cell": {"a": 3.854}, "sites": [["Nb", "1a", 0, 0, 0], ["Rh", "3c", 0, 0.5, 0.5]], "relaxed_in": "OFR2", "starting_structure": "a measured one from the Crystallography Open Database", "before_relaxation": {"space_group": "Pm-3m", "cell": {"a": 3.857}, "sites": [["Nb", "1a", 0, 0, 0], ["Rh", "3c", 0, 0.5, 0.5]]}}, "measured": ["Measured at an unlisted temperature: a = 3.857 Å (Transactions of the Metallurgical Society of AIME 230, 1250, 1964; COD 1539040). The relaxed volume is 0.2% smaller."], "notes_on_the_results": {"notes": ["Relaxed NbRh₃: space group Pm-3m, 4 atoms in the primitive cell, 14.31 Å³ per atom, 11.65 g/cm³", "Neighbours: Nb has 12 Rh at 2.73 Å [cuboctahedron]. Rh has 4 Nb at 2.73 Å and 8 Rh at 2.73 Å [cuboctahedron]. The shortest Nb–Nb distance is 3.85 Å.", "Formation energy: −0.550 eV per atom, from bcc Nb (space group Im-3m) and fcc Rh (space group Fm-3m).", "Magnetism: no moments. No lower state came from starting with parallel spins.", "Band gap (OFR2): none, so it is a metal. The density of states at the Fermi level, averaged over about 0.1 eV, is 0.52 per eV per atom."]}, "run_times": {"this_calculation": ["VASP, OFR2 single point, 3 runs (4 atoms, light settings): from 2.3 min (500 k-points) to 4.2 min (500 k-points, spin-polarised) on 4 vCPUs (AMD EPYC), summing to 9.3 min.", "The learned potential PET-OMat, finite-difference Hessian to precondition DFT's relaxation, 2 runs (4 atoms): 7 to 8 s each on 4 vCPUs (AMD EPYC).", "VASP, OFR2 relaxation (4 atoms, 500 k-points, 3 steps): 4.8 min on 4 vCPUs (AMD EPYC).", "VASP, OFR2 relaxation (4 atoms, 2,048 k-points, 3 steps): 7.2 min on 16 vCPUs (AMD EPYC).", "VASP, OFR2 single point with band energies (4 atoms, 686 k-points, bands at 85 k-points): 3.7 min on 4 vCPUs (AMD EPYC).", "Together these used 3.1 vCPU-hours."]}}